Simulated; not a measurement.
{"formula": "ZnFeAlO4", "space_group": "Imma", "property": "phonon spectrum", "method": {"name": "harmonic phonons by finite displacements in r²SCAN+U", "program": "The DFT code for the forces and phonopy 4.13 for the interpolation, with our own scripts for the force constants and sums", "known_error": "In our tests of r²SCAN on magnetic insulators, mostly with a U, the highest optical frequency at Γ, without any longitudinal shift, was typically 1% from the measured one and at worst 35% (17 crystals), and the entropy, which lacks the spins' part, up to 22% too low (4)."}, "notes": ["The force constants are from frozen waves at 5 distinct wavevectors, on a superlattice that is at least 11 Å across.", "The LO–TO splitting is from Born charges and ε∞ found by perturbation theory with PBEsol+U, on the crystal as relaxed in PBEsol+U, with a U of 3.5 eV on Fe, so the longitudinal modes and the highest frequency are less sure than the rest.", "The sums over the modes are given whether or not the crystal survives to each temperature, and leave out anharmonicity, thermal expansion and the spins' part.", "An instability between the calculated wavevectors could be missed, as could a weak one to a uniform strain.", "The Debye temperature is that of a Debye spectrum with the same mean frequency, and can lie far from the usual one, which rests on the sound waves.", "The dispersion's lines are in the reciprocal axes of the conventional cell, and run from Γ up to the wave that doubles the primitive cell. A point with * is interpolated, which is least sure for the lowest branches, and can make a real mode imaginary. At ζ = 0 the longitudinal modes have their shift for that direction.", "Wavevectors q are in the reciprocal axes of the conventional cell.", "The remaining notes are on the crystal's structure and ground state.", "In our tests on oxides, the gap in r²SCAN with a U missed measured ones by 0.5 eV on average, and was about as often too wide as too narrow.", "r²SCAN+U can choose the wrong magnetic order, or give one to a crystal that really has none."], "values": {"has_imaginary_modes": false, "highest_frequency_cm-1": 725, "optical_frequencies_at_gamma_cm-1": [148, 159, 174, 176, 185, 185, 194, 199, 211, 273, 327, 343, 350, 351, 357, 381, 390, 394, 415, 418, 435, 441, 453, 455, 464, 469, 478, 489, 544, 553, 571, 578, 589, 591, 612, 616, 617, 695, 714], "frequencies_at_zone_boundary_cm-1": {"q = (0, 1/2, 1/2)": [100, 104, 137, 144, 151, 166, 166, 196, 202, 216, 243, 309, 310, 310, 348, 358, 374, 375, 384, 389, 395, 401, 408, 413, 433, 453, 482, 492, 496, 510, 520, 538, 552, 570, 577, 583, 592, 595, 666, 667, 702, 711], "q = (1/2, 0, 1/2)": [105, 110, 128, 132, 165, 182, 190, 192, 210, 228, 250, 251, 298, 315, 320, 352, 358, 377, 379, 404, 407, 425, 426, 437, 437, 458, 461, 486, 510, 514, 514, 522, 541, 576, 585, 589, 592, 598, 646, 684, 696, 725], "q = (0, 0, 1)": [117, 132, 139, 163, 164, 174, 184, 191, 210, 246, 258, 277, 305, 321, 337, 346, 353, 358, 368, 383, 406, 407, 430, 436, 448, 466, 474, 476, 512, 528, 541, 550, 560, 575, 575, 580, 597, 605, 643, 663, 675, 707], "q = (1/2, 1/2, 0)": [133, 133, 142, 142, 176, 176, 182, 182, 230, 230, 261, 261, 317, 317, 335, 335, 374, 374, 394, 394, 400, 400, 416, 416, 466, 466, 482, 482, 504, 504, 556, 556, 561, 561, 587, 587, 593, 593, 653, 653, 689, 689]}, "dispersion_cm-1": {"(ζ, 0, 0)": {"ζ = 0": [0, 0, 0, 149, 159, 175, 176, 185, 185, 194, 199, 211, 273, 327, 343, 351, 357, 381, 390, 394, 415, 418, 425, 435, 441, 453, 455, 469, 478, 489, 525, 544, 553, 571, 589, 591, 612, 616, 617, 695, 698, 714], "ζ = 1/2*": [105, 129, 138, 153, 160, 173, 205, 208, 220, 222, 230, 235, 245, 330, 347, 351, 369, 380, 385, 401, 404, 407, 435, 439, 443, 452, 459, 495, 499, 499, 533, 543, 544, 558, 580, 586, 594, 612, 656, 686, 690, 706], "ζ = 1": [117, 132, 139, 163, 164, 174, 184, 191, 210, 246, 258, 277, 305, 321, 337, 346, 353, 358, 368, 383, 406, 407, 430, 436, 448, 466, 474, 476, 512, 528, 541, 550, 560, 575, 575, 580, 597, 605, 643, 663, 675, 707]}, "(0, ζ, 0)": {"ζ = 0": [0, 0, 0, 148, 159, 174, 176, 185, 185, 194, 200, 220, 273, 327, 343, 350, 351, 357, 381, 390, 394, 415, 418, 435, 451, 453, 464, 469, 478, 489, 544, 553, 568, 571, 578, 589, 612, 616, 617, 684, 695, 714], "ζ = 1/2*": [87, 128, 152, 154, 156, 164, 175, 183, 195, 221, 224, 284, 320, 332, 340, 344, 367, 387, 395, 395, 400, 404, 404, 414, 430, 465, 475, 486, 488, 516, 524, 546, 551, 562, 577, 581, 598, 613, 651, 676, 688, 709], "ζ = 1": [117, 132, 139, 163, 164, 174, 184, 191, 210, 246, 258, 277, 305, 321, 337, 346, 353, 358, 368, 383, 406, 407, 430, 436, 448, 466, 474, 476, 512, 528, 541, 550, 560, 575, 575, 580, 597, 605, 643, 663, 675, 707]}, "(0, 0, ζ)": {"ζ = 0": [0, 0, 0, 148, 159, 174, 176, 185, 185, 197, 199, 211, 282, 327, 343, 350, 351, 357, 390, 394, 415, 418, 422, 435, 441, 453, 455, 464, 478, 489, 527, 544, 554, 578, 582, 591, 612, 616, 617, 692, 704, 714], "ζ = 1/2*": [82, 87, 140, 141, 171, 171, 174, 175, 205, 206, 214, 234, 301, 315, 343, 346, 369, 375, 383, 402, 408, 412, 418, 434, 441, 446, 459, 496, 500, 513, 526, 533, 555, 566, 572, 576, 609, 616, 639, 686, 690, 711], "ζ = 1": [117, 132, 139, 163, 164, 174, 184, 191, 210, 246, 258, 277, 305, 321, 337, 346, 353, 358, 368, 383, 406, 407, 430, 436, 448, 466, 474, 476, 512, 528, 541, 550, 560, 575, 575, 580, 597, 605, 643, 663, 675, 707]}}, "density_of_states": {"bin_width_cm-1": 40, "percent_of_modes": [0, 1, 2, 7, 10, 6, 3, 3, 6, 10, 9, 7, 7, 7, 9, 3, 4, 6, 0]}, "mean_frequency_cm-1": 399, "mean_frequency_by_element_cm-1": {"Zn": 192, "Fe": 265, "Al": 404, "O": 484}, "debye_temperature_of_the_mean_frequency_K": 766, "widest_gap_cm-1": 0, "zero_point_energy_meV_per_atom": 74.3, "vibrational_free_energy_meV_per_atom": {"50 K": 74, "100 K": 73, "200 K": 67, "298 K": 55, "600 K": -18, "1000 K": -170}, "vibrational_entropy_J_per_K_mol_atoms": {"50 K": 0.5, "100 K": 2.7, "200 K": 9.2, "298 K": 15.5, "600 K": 30.1, "1000 K": 42.2}, "isochoric_heat_capacity_J_per_K_mol_atoms": {"50 K": 1.5, "100 K": 5.6, "200 K": 13.5, "298 K": 18.1, "600 K": 22.9, "1000 K": 24.2}, "isochoric_specific_heat_at_298_K_J_per_g_K": 0.598, "mean_on_site_force_constant_N_per_m": {"Zn": 173, "Fe": 287, "Al": 291, "O": 237}, "rms_displacement_along_one_axis_at_298_K_Å": {"Zn": 0.069, "Fe": 0.063, "Al": 0.061, "O": 0.066}, "rms_displacement_along_one_axis_at_0_K_Å": {"Zn": 0.039, "Fe": 0.038, "Al": 0.043, "O": 0.05}, "rms_displacement_by_axis_at_298_K_Å": {"Zn": {"a": 0.071, "b": 0.068, "c": 0.068}, "Fe": {"a": 0.059, "b": 0.066, "c": 0.064}, "Al": {"a": 0.065, "b": 0.059, "c": 0.06}, "O": {"a": 0.066, "b": 0.065, "c": 0.065}}}, "structure": {"cell": {"a": 5.88, "b": 5.791, "c": 8.305}, "sites": [["Zn", "4e", 0, 0.25, 0.6242], ["Fe", "4c", 0.25, 0.25, 0.25], ["Al", "4a", 0, 0, 0], ["O", "8h", 0, 0.0149, 0.2297], ["O", "8i", 0.2182, 0.25, 0.0064]], "relaxed_in": "r²SCAN+U (U = 2.5 eV on Fe)", "starting_structure": "a guess, made by putting other elements into another crystal's structure, and relaxing or resizing it with learned potentials"}, "ground_state": {"method": "r²SCAN+U", "program": "dft", "energy_above_hull_meV_per_atom": 13, "magnetic_order": "antiferromagnetic"}, "notes_on_the_results": {"notes": ["The optical frequencies at Γ are without the shift of the longitudinal modes, which takes none above the highest.", "The zone's boundary is listed only where a wave doubles the cell. The softest mode there has 51% of its kinetic energy on Fe, 25% on Zn and 20% on O, and moves the atoms mostly along a. Fe moves furthest.", "The spectrum has no gap wider than 6 cm⁻¹.", "The forces are those of its calculated antiferromagnetic order at 0 K."]}, "run_times": {"this_property": ["r²SCAN+U single point, 2 runs (28 atoms, 108 k-points, spin-polarised): 19 to 24 s each on 16 vCPUs (AMD EPYC).", "r²SCAN+U single point, 63 runs (spin-polarised): from 17 s (28 atoms, 108 k-points) to 58 s (56 atoms, 54 k-points) on 16 vCPUs (AMD EPYC), summing to 41 min.", "PBEsol+U single point (28 atoms, 36 k-points, spin-polarised): 12 s on 4 vCPUs (AMD EPYC).", "PBEsol+U single point (28 atoms, 150 k-points, spin-polarised): 13 s on 16 vCPUs (AMD EPYC).", "PBEsol+U relaxation (28 atoms, 36 k-points, spin-polarised, 5 steps): 11 s on 16 vCPUs (AMD EPYC).", "PBEsol+U single point with band energies, 2 runs (28 atoms, 150 k-points, spin-polarised): 18 s (bands at 19 k-points) and 25 s (bands at 73 k-points) on 16 vCPUs (AMD EPYC).", "PBEsol+U DFPT permittivity and Born charges with their ground state (28 atoms, 90 k-points, further k-points of its own for the field's response, spin-polarised): 1.7 min on 16 vCPUs (AMD EPYC).", "phonopy, phonon spectrum and thermal properties from given force constants (14 atoms): 6 s on 4 vCPUs (AMD EPYC).", "phonopy, phonon density of states from given force constants (14 atoms): 4 s on 4 vCPUs (AMD EPYC).", "phonopy, phonon dispersion from given force constants (14 atoms): 2 s on 4 vCPUs (AMD EPYC).", "Together these used 12 vCPU-hours."]}}